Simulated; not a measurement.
{"formula": "Zr2TiRu3", "space_group": "P4/mmm", "property": "Bader charges", "method": {"name": "r²SCAN, with Bader's analysis of the density", "program": "our DFT code", "known_error": "In our tests on over 100 crystals, our DFT code's and VASP's mean charges of an element differed by 0.01 e in the median, and by about 0.3 e at most, in perchlorates, where our DFT code's match a calculation with all the electrons."}, "notes": ["Sites are numbered by element in the order of the structure's list, and are given only where an element's atoms differ by 0.05 e or more.", "A Bader charge is not an oxidation state: in a salt it's usually smaller, and in an alloy it also counts how the atoms share the space.", "Our own script averages the atoms' charges, and gives any maximum of the density on a bond between two like atoms of a non-metal or metalloid to those atoms.", "Electrons between the atoms, as in an electride, count as an atom's unless the density has a maximum there."], "structure": {"cell": {"a": 3.196, "c": 9.605}, "sites": [["Zr", "2g", 0, 0, 0.3282], ["Ti", "1a", 0, 0, 0], ["Ru", "1d", 0.5, 0.5, 0.5], ["Ru", "2h", 0.5, 0.5, 0.1554]], "relaxed_in": "r²SCAN", "starting_structure": "a calculated one from the Alexandria database"}, "values": {"mean_charges_e": {"Zr": 1.54, "Ti": 1.45, "Ru": -1.51}, "charges_of_unlike_sites_e": {"Ru1": -1.55, "Ru2": -1.49}, "mean_basin_volumes_Å3": {"Zr": 12.8, "Ti": 9.7, "Ru": 21.0}}, "ground_state": {"method": "r²SCAN", "program": "our DFT code", "energy_above_hull_meV_per_atom": 37, "magnetic_order": "none"}, "run_times": {"this_property": ["Our DFT code, r²SCAN single point with Bader charges (6 atoms, 968 k-points): 19 s on 4 vCPUs (AMD EPYC)."]}}